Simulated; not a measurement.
{"formula": "ErBi2O4I", "space_group": "P4/mmm", "property": "band gap", "method": {"name": "HSE06, without phonons or spin–orbit coupling, but for the values that name the coupling", "program": "Our DFT code (and our DFT code for the ground state's spin–orbit coupling)", "known_error": "In our tests on 56 compounds of Tl, Pb or Bi, HSE06 without spin–orbit coupling missed the measured gap by 0.5 eV on average, and was usually too wide."}, "notes": ["Real 4f levels can lie within the gap, and absorb light below it.", "In our tests on 16 gaps under 4 eV, HSE06 with the coupling was 0.2 eV narrower than measured on average, and it can be 1 eV narrower in an ionic crystal.", "The remaining notes are on the crystal's structure and ground state.", "Er is calculated as trivalent, with its 4f electrons held in the core, so their moment and levels are left out. Its PAW file is pslibrary's, regenerated with an added f projector that was set by agreement with VASP."], "values": {"band_gap_eV": 2.2, "gap_type": "indirect", "valence_top_at": "X", "conduction_bottom_at": "Γ", "least_direct_gap_eV": 2.72, "least_direct_gap_at": "Γ", "band_gap_with_spin_orbit_eV": 1.78, "least_direct_gap_with_spin_orbit_eV": 2.04}, "structure": {"cell": {"a": 3.889, "c": 9.667}, "sites": [["Er", "1a", 0, 0, 0], ["Bi", "2h", 0.5, 0.5, 0.2532], ["O", "4i", 0, 0.5, 0.1394], ["I", "1b", 0, 0, 0.5]], "relaxed_in": "r²SCAN", "starting_structure": "a measured one from the Crystallography Open Database"}, "ground_state": {"method": "r²SCAN", "program": "Our DFT code, and our DFT code for spin–orbit coupling", "energy_above_hull_meV_per_atom": 0, "band_gap_eV": 1.79, "band_gap_with_spin_orbit_eV": 1.36, "magnetic_order_without_4f_moments": "none"}, "notes_on_the_results": {"notes": ["The gap with spin–orbit coupling is HSE06's, less the 0.42 eV that the coupling takes from the gap in r²SCAN on this structure. That is only an estimate. The least direct gap with it is estimated in the same way. HSE06 itself wasn't run with the coupling, which the build that ran it can't add with 4f electrons in the core.", "The remaining notes are on the crystal's structure and ground state.", "The earlier builds can't add it with PAW files that hold 4f electrons in the core. The two runs' gaps are 1.36 eV with the coupling and 1.78 eV without it, and the gap that is given adds that change to the ground state's own."]}, "run_times": {"this_property": ["Our DFT code, HSE06 single point with band energies (8 atoms, 72 k-points, bands at 3 k-points): 38 s on 16 vCPUs (AMD EPYC)."]}}